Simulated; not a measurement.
{"formula": "BaSr4O5", "space_group": "C2/m", "property": "pair of antisites", "of": {"defect": "Ba and Sr on each other's sites", "charge": 0}, "method": {"name": "r²SCAN supercell, relaxed in a fixed cell", "program": "dft", "known_error": "It wasn't checked against measurement; in our tests larger cells changed it by up to 0.52 eV, and may change it by more where the two atoms aren't neighbours or leave their sites."}, "notes": ["Two nearby atoms of unlike elements, from among Ba and Sr, were exchanged in a supercell of 80 atoms that repeats every 11.7 Å, and all atoms were relaxed in the fixed cell.", "Only the neutral defect was calculated, though in a crystal with a gap a charged one may cost less.", "An element's sites are numbered in the order in which the structure lists them.", "The remaining notes are on the crystal's structure and ground state.", "The gap in r²SCAN is typically 20 to 30% too narrow, by our tests."], "structure": {"cell": {"a": 12.295, "b": 3.698, "c": 9.095, "beta": 119.55}, "sites": [["Ba", "2a", 0, 0, 0], ["Sr", "4i", 0.1982, 0, 0.7963], ["Sr", "4i", 0.399, 0, 0.5952], ["O", "2c", 0, 0, 0.5], ["O", "4i", 0.2038, 0, 0.309], ["O", "4i", 0.3943, 0, 0.108]], "relaxed_in": "r²SCAN", "starting_structure": "a calculated one from the Alexandria database"}, "values": {"energy_to_exchange_two_nearby_atoms_eV": 0.06}, "ground_state": {"method": "r²SCAN", "program": "dft", "energy_above_hull_meV_per_atom": 17, "magnetic_order": "none"}, "notes_on_the_results": {"notes": ["The cheapest pair is Ba–Sr2 (3.74 Å), whose exchange takes 0.06 eV.", "The mean distance to the atoms that were nearest to each site goes from 2.70 to 2.61 Å with Sr on Ba's site (6 O) and from 2.60 to 2.69 Å with Ba on Sr2's site (6 O).", "The crystal's gap in r²SCAN is 3.41 eV, and the swap leaves no level deep in it, and no free electrons or holes.", "A learned potential (PET-OMat) gave DFT its first guesses, and found no other low minimum by pushing the atoms around this pair, leaving aside any in which it goes back. Also relaxed: Ba–Sr1 (3.72 Å), 0.01 eV higher."]}, "run_times": {"this_property": ["The learned potential PET-OMat, relaxations of a supercell with an antisite pair (80 atoms, 2 defect positions): 33 s on 16 vCPUs (AMD EPYC).", "r²SCAN relaxation in a fixed cell, 3 runs (80 atoms, 4 k-points, 4 steps): 26 to 31 s each on 16 vCPUs (AMD EPYC), summing to 83 s.", "r²SCAN single point, 6 runs (80 atoms): from 25 s (4 k-points, spin-polarised) to 74 s (12 k-points) on 16 vCPUs, summing to 3.8 min.", "r²SCAN single point, 2 runs (10 atoms): 9 s (32 k-points) and 18 s (96 k-points) on 4 vCPUs (AMD EPYC).", "Together these used 94 vCPU-minutes.", "Its runs, timed or not, include those on the perfect crystal."]}}